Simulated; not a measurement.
{"formula": "NaZn3F7", "space_group": "C2/c", "property": "band gap", "method": {"name": "HSE06, without phonons or spin–orbit coupling, but for the values that name the coupling", "program": "dft"}, "values": {"band_gap_eV": 5.31, "gap_type": "direct", "valence_top_at": "Γ", "conduction_bottom_at": "Γ", "least_direct_gap_eV": 5.31, "band_gap_with_spin_orbit_eV": 5.3}, "structure": {"cell": {"a": 12.355, "b": 7.171, "c": 7.135, "beta": 123.06}, "sites": [["Na", "4a", 0, 0, 0], ["Zn", "4b", 0, 0.5, 0], ["Zn", "4c", 0.25, 0.25, 0], ["Zn", "4d", 0.25, 0.25, 0.5], ["F", "4e", 0, 0.3929, 0.25], ["F", "8f", 0.1101, 0.2857, 0.044], ["F", "8f", 0.1642, 0.0194, 0.4054], ["F", "8f", 0.1548, 0.3076, 0.6663]], "relaxed_in": "r²SCAN", "starting_structure": "a calculated one from the Open Quantum Materials Database"}, "ground_state": {"method": "r²SCAN", "program": "dft", "energy_above_hull_meV_per_atom": 63, "band_gap_eV": 3.53, "magnetic_order": "none"}, "notes_on_the_results": {"notes": ["The gap with spin–orbit coupling is HSE06's, less the 0.01 eV that the coupling takes from the gap in r²SCAN on this structure."], "on_the_method": {"known_error": "In our tests on ten ionic halides to which it gave 4 to 6 eV, HSE06 was 1.1 to 2.6 eV narrower than the measured band gap."}}, "run_times": {"this_property": ["HSE06 single point with band energies (22 atoms, 3×3×3 k-mesh, bands at 2 k-points): 12 s on 16 vCPUs (AMD EPYC).", "r²SCAN+SOC single point with band energies (22 atoms, 48 k-points, with a search for the band edges over many further k-points): 10 s on 16 vCPUs (AMD EPYC).", "Together these used 5.9 vCPU-minutes.", "Of these, the runs added for a study of the band edges with spin–orbit coupling (methods run: r²SCAN+SOC) used 2.7 vCPU-minutes.", "A calculation may also rest on runs that weren't added for it."]}}